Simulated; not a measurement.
{"fragment": "H", "formula": "H", "covered_by": "PF3*, 3 in the cell, or 2.9 a nm²", "face": "IrAl(110)", "about": "Part of a network of reactions for the thermal atomic layer deposition of IrAl on itself. The slab was cut from the crystal at rev-vdW-DF2's lattice (a = 3.006 Å), and is 6.5 Å thick, with its lowest 50% of atoms held and Al and Ir outermost. In rev-vdW-DF2 it had the lowest surface energy, by only 1 to 3%, of 8 endings of 5 low-index faces that aren't polar, each in its smallest cell, at chemical potentials midway between those of the film's equilibria with its two neighbouring solids. In rev-vdW-DF2's tests of this slab with Cl, CO and an adatom, a finer k-mesh than the energies' moved an energy of adsorption by up to 0.04 eV (2.2%), a wider cell (where the site was the same) by 0.02 eV (1.0%), and more held layers by 0.08 eV (4.1%), where the percentages are of those energies' mean size.", "method": "Plane-wave PAW DFT in our DFT code. rev-vdW-DF2 made the structures and vibrations, from starts that learned potentials proposed, and r²SCAN+rVV10, optB88-vdW and RPBE are single points on those structures. optB88-vdW is close kin to rev-vdW-DF2, so their agreement shows little. RPBE has no dispersion, so it binds large fragments too weakly, to the slab and to each other. A star marks what is adsorbed. Energies are electronic, with no zero-point energy unless they say so. PET-MAD ran with D3 dispersion. The slab is Al32Ir32, with its lowest 32 atoms held, in a cell of 1.02 nm² by 22.5 Å, with a dipole correction. Its k-mesh is 2×2 shifted for structures and 3×3 for energies, which are extrapolated from a Gaussian smearing of 0.2 eV. Each energy had a search for lower electronic states. rev-vdW-DF2's also tested for a magnet, and the other methods have spin only where it found one. In a bond or a structure the slab's atoms are marked (s) and the layer's (l), and z is from the slab's highest atom under the layer alone. Atoms count as bonded within 1.22 times the sum of their covalent radii plus 0.1 Å, and hollows of different stacking aren't told apart. Wavenumbers are with the slab held still, so by the reduced mass the stretch of a bond to one of its atoms is too low, by up to about half where that atom is much the lighter. The layer is held still too, so the stretch of a heavy atom's bond to one of its light atoms can be several times too low. The layer's copies are spectators, and whatever the equation names is added to them. Every structure has that same count, which stay whole on the slab but are arranged anew, and its energy is taken against the layer alone, as its own search arranged it, which needn't be the lowest way. What is added can squeeze the spectators into the rest of a small cell, which can cost more than on a wide face at this coverage. Only a metal atom that is added, bare or in a complex, may bond to spectators, and not if one of its ligands is their like. Any other bond to one counts as another species, and so as another step. Whether such a layer would form, or last at a process's temperature, isn't tested here.", "the_layer_alone_in_rev-vdW-DF2": {"copies_by_their_bonds": {"P to 1 Ir": 3}}, "known_errors": ["Against 9 binding energies of H, O and small molecules on Ru, Rh and Ir, derived from measurements, the mean absolute error was 0.33 eV (29% of the mean size) in rev-vdW-DF2, 0.49 (43%) in r²SCAN+rVV10, 0.33 (29%) in optB88-vdW and 0.29 (25%) in RPBE. In rev-vdW-DF2, all of them were too strong. RPBE's error is mostly that of NH₃ and two alkanes, which it binds too weakly or not at all. In rev-vdW-DF2, 7 differences between them of over 0.2 eV (0.61 on average) were 25% off, and 100% had the right sign. So rev-vdW-DF2 missed our pass mark (0.2 eV and 25%, with differences under 50% off and 85% right in sign). Trends between faces are barely tested. No measured case had a halogen, a precursor or a large ligand, or was on Mo or a compound.", "That check is of clean faces. Among spectators only two values were checked, water's binding among O on Ru and CO's barrier to burning among O on Rh (with 0.44 of a layer, against the measured 0.5), and the mean absolute error was 0.18 eV (20% of the mean size) in rev-vdW-DF2, 0.33 (37%) in r²SCAN+rVV10, 0.18 (21%) in optB88-vdW and 0.27 (30%) in RPBE. These are too few for a pass.", "A lower arrangement may exist. A fragment that is no step's reactant has seldom had such a start.", "Of 161 random states and tops on covered faces, a search twice as long from another seed found one lower by over 0.1 eV for 29 (18%), by 1.12 eV at most, and only a higher one for 25. It found one for 1 of the 2 that had none.", "In 14 random cases with no spin in the narrower cells, VASP's r²SCAN+rVV10 gave the saddles' heights over their two ends within 0.008 eV of this program's on average (1.0% of their mean size), and 0.04 eV at worst."], "search": "The learned potential PET-MAD relaxed 72 starts, and then 32 changes to the lowest. Another learned potential relaxed the lowest again. DFT relaxed 5 of the proposed structures.", "reaction": "0.5 H2(g) → H*", "its_energy_eV": {"covered": {"rev-vdW-DF2": -0.67, "r²SCAN+rVV10": -0.82, "optB88-vdW": -0.63, "RPBE": -0.52, "range": "0.30 eV, 45% of their mean size (0.19 eV without RPBE)", "signs": "agree"}, "clean": {"rev-vdW-DF2": -0.62, "r²SCAN+rVV10": -0.73, "optB88-vdW": -0.57, "RPBE": -0.52}}, "rise_from_the_clean_face_eV": {"rev-vdW-DF2": -0.05, "r²SCAN+rVV10": -0.09, "optB88-vdW": -0.05, "RPBE": 0.0, "range": "0.09 eV, of values near zero (0.04 eV without RPBE)", "signs": "too near zero to tell"}, "in_rev-vdW-DF2": {"bonded": "H to 1 Ir", "bonded_on_the_clean_face": "H to 1 Ir", "bonds_to_the_slab_Å": {"H1–Ir(s)": [1.63]}, "bader_charge_e": -0.13, "work_function_eV": {"the_layer_alone": 5.23, "with_it": 5.25}, "wavenumbers_cm-1": "302 657 2027", "to_the_nearest_spectators_Å": ["H1–F(l) 2.69", "H1–F(l) 3.05", "H1–P(l) 3.17"], "structure_Å": "H1 0.00 0.00 1.38; Ir(s) -0.43 0.31 -0.16; F(l) -1.73 -1.17 3.07; F(l) 1.60 -2.10 2.91; P(l) 1.36 2.75 2.17"}, "run_times": ["a search for a fragment's layers with the learned potential PET-MAD (96 atoms): 1,671 s on 16 vCPUs (AMD EPYC).", "anneals by molecular dynamics, and relaxations with a learned potential, and not DFT (76 atoms): 103 s on one shared H100.", "relaxations with a learned potential, and not DFT, 2 runs (76 to 77 atoms): 1 to 3 s each on one shared H100.", "rev-vdW-DF2 relaxation of a slab in our DFT code, 9 runs (76 to 77 atoms): 37 to 100 s each on 16 vCPUs (AMD EPYC, Intel Xeon).", "rev-vdW-DF2 single point on a slab in our DFT code, with a search for lower electronic states, 3 runs (76 to 77 atoms): 18 to 200 s each on 16 vCPUs (AMD EPYC).", "a search for a fragment's poses with the learned potential PET-MAD (65 atoms): 64 s on 16 vCPUs (Intel Xeon).", "a search for a fragment's poses among spectators with the learned potential PET-MAD (77 atoms): 159 s on 16 vCPUs (Intel Xeon).", "r²SCAN+rVV10 single point on a slab in our DFT code, with a search for lower electronic states, 2 runs (76 to 77 atoms): 84 to 133 s each on 16 vCPUs (AMD EPYC).", "optB88-vdW single point on a slab in our DFT code, with a search for lower electronic states, 2 runs (76 to 77 atoms): 56 to 83 s each on 16 vCPUs (AMD EPYC, Intel Xeon).", "RPBE single point on a slab in our DFT code, with a search for lower electronic states, 2 runs (76 to 77 atoms): 33 to 46 s each on 16 vCPUs (AMD EPYC, Intel Xeon).", "rev-vdW-DF2 force constants of an adsorbate by finite differences in our DFT code (77 atoms): 56 s on 16 vCPUs (AMD EPYC)."]}